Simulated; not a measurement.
{"formula": "GaSe", "space_group": "P6_3mc", "property": "point defect", "of": {"defect": "Cl on Se's site", "site": ["Se", "2a", 0, 0, 0.3612]}, "method": {"name": "HSE06 supercell at one k-point, with the atoms held where r²SCAN+rVV10 left them after a search in PBEsol, and corrected for its size", "program": "VASP 6.6.1, with our DFT code for the band gap and the permittivities, and pydefect 0.10.1 for the correction"}, "notes": ["Only the nearest neighbours are listed, so longer bonds may be left out.", "The remaining notes are on the crystal's structure and ground state.", "The gap in r²SCAN+rVV10 is typically 20 to 30% too narrow, by our tests."], "caution": "Some of these results are doubtful; see the notes after them.", "structure": {"cell": {"a": 3.755, "c": 32.175}, "sites": [["Ga", "2a", 0, 0, 0], ["Ga", "2a", 0, 0, 0.0756], ["Ga", "2b", "1/3", "2/3", 0.2496], ["Ga", "2b", "1/3", "2/3", 0.3252], ["Se", "2a", 0, 0, 0.2137], ["Se", "2a", 0, 0, 0.3612], ["Se", "2b", "1/3", "2/3", 0.464], ["Se", "2b", "1/3", "2/3", 0.6116]], "relaxed_in": "r²SCAN+rVV10", "starting_structure": "a measured one from the Crystallography Open Database"}, "values": {"host_band_gap_eV": 1.86, "stable_charges": [1, 0, -1], "transition_levels": [{"charges": "+1/0", "above_valence_band_eV": 1.24, "below_conduction_band_eV": 0.62}, {"charges": "0/-1", "above_valence_band_eV": 1.38, "below_conduction_band_eV": 0.48}]}, "ground_state": {"method": "r²SCAN+rVV10", "program": "our DFT code", "energy_above_hull_meV_per_atom": 0, "magnetic_order": "none"}, "notes_on_the_results": {"notes": ["Charges from +1 to −1 were calculated, in a supercell of 144 atoms whose images lie 11.3 Å apart. There, at one mean-value k-point, away from Γ, VASP relaxed 13 defect structures with PBEsol, and then, with r²SCAN+rVV10, the best at each charge that the defect held. A relaxation stops, often at its first step in the second functional, once it is predicted to gain under 4 meV more in the first or 8 meV in the second, and that gain is counted. One that runs out of steps may have up to 50 meV left. The size correction (after Kumagai and Oba) uses a static permittivity taken as 6.0 to 10.3 by axis. In our DFT code's perturbation theory with r²SCAN a polar vibration is too near zero in frequency to fix the permittivity, and that vibration is taken as real and very soft. Of three sites it is on the one that is lowest at a charge of +1, by 0.00 and 0.01 eV in PBEsol. Its other charges were started only there, and on another site its levels may differ. Of the four sites that Se has, only three were calculated.", "VASP then ran HSE06 on three of the defect's structures and on the perfect cell, with the atoms held. Those are the states that were stable in r²SCAN or might become so, and the hybrid hasn't tested any other charge. The valence-band top is the perfect cell's highest level, moved by r²SCAN's step from its k-point to the true top, and the gap of 1.9 eV is HSE06's by our DFT code.", "As the Fermi level rises through the gap, the defect's charge goes from +1 to 0, then −1. (+1/0) lies 1.24 eV above the valence-band top and 0.62 eV below the conduction-band bottom. (0/−1) lies 1.38 eV above the valence-band top and 0.48 eV below the conduction-band bottom.", "Counting from the valence-band top, the study from r²SCAN+rVV10's energies, in the same gap, has (+1/0) at 1.13 eV; (0/−1) at 1.23 eV.", "At a charge of +1, it has 3 Ga at 2.53 Å, where Se had 3 Ga at 2.46 Å, and lies 0.3 Å off the site. At a charge of 0, with one unpaired electron and 34% of the atoms' spin on one Ga, it has 2 Ga at 2.40 Å, where Se had 3 Ga at 2.46 Å (of which 1 Ga is now 3.35 Å away), and lies 0.3 Å off the site, and one Ga atom has moved 1.0 Å away from the defect's site. At a charge of −1, it has 2 Ga at 2.39 Å, where Se had 3 Ga at 2.46 Å (of which 1 Ga is now 3.73 Å away), and one Ga atom has moved 1.4 Å away from the defect's site.", "The charge 0 is stable by only 0.07 eV, which is within this method's error, so it may not be stable at all."], "on_the_method": {"known_error": "Twenty donors' levels were 0.13 eV from measured ones on average, but the eight deeper than 0.1 eV were 0.3 off and the worst 1.2."}}, "run_times": {"this_property": ["Our DFT code, r²SCAN single point, 2 runs (16 atoms): 11 s (36 k-points) and 18 s (200 k-points) on 4 vCPUs (AMD EPYC).", "Our DFT code, r²SCAN single point with band energies, 2 runs (16 atoms, 36 k-points): 21 s (bands at 42 k-points) and 29 s (bands at 3 k-points) on 4 vCPUs.", "Our DFT code, HSE06 single point with band energies (16 atoms, 49 k-points, bands at 3 k-points): 3.7 min on 16 vCPUs (Intel Xeon).", "Our DFT code, r²SCAN single point with band energies (16 atoms, 64 k-points, bands at 4 k-points): 18 s on 4 vCPUs (Intel Xeon 6975P-C).", "Our DFT code, r²SCAN DFPT Γ-point phonons, permittivity and Born charges with their ground state (16 atoms, 64 k-points, 288-point k-mesh for the density and further k-points of its own for the field's response): 3.0 min on 16 vCPUs (AMD EPYC).", "pydefect, finite-size charge corrections, 14 runs: 2 to 4 s each on 4 vCPUs (Intel Xeon), summing to 38 s.", "Its runs, timed or not, include those on the perfect crystal, and the semilocal search for the defect's structures."]}}